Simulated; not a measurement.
{"material": "Pt₃Sn(111) on AlN(10−10) (wurtzite structure)", "family": "metal films on covalent crystals", "design": {"metal": "Pt3Sn(111)", "substrate": "AlN(10-10)"}, "interface": "Pt₃Sn(111) on AlN(10−10) (wurtzite structure)", "metal_structure": "L1₂", "model": "A clean film on a clean face, at 0 K. It is strained to a common cell with at least six of its atoms to a layer, and never to a smaller one or a multiple of that, even where the two lattices match, so it usually meets the face at many different sites. The work of adhesion is the work to part them, or twice the metal's surface energy if that is less. The contact angle follows from it by the Young–Dupré equation.", "method": "r²SCAN+rVV10 with PAW at 450 eV, in the DFT code. The learned potential PET-MAD searched for the face's reconstruction and the film's placing, and DFT relaxed the lowest that it found, with the ceramic's lower half held and the film's outer layers rigid. There is no dipole correction. Each material's crystal and surface energy, and an insulator's band edges, were calculated once beforehand, and aren't among this design's timed runs.", "check_against_measurements": {"summary": "This method failed its check. The work of adhesion was compared with published wetting, mostly read at second hand. Nearly all is of liquid drops, whose works were divided by 0.78, the median ratio of the liquids' measured tensions to the calculated surface energies. On 27 pairs, changes were 0.65 J/m² off, where 0.45 was allowed and predicting none gives 0.61, and the values were 0.7 J/m² too high on average, perhaps because the measured faces were oxidised. Changes of metal on one crystal were 0.44 off, against 0.70, and changes of crystal 0.92, against 0.36. The angle was not scored, and the height and the barrier are unchecked. Only six of the listed crystals were compared, and no film of Sb, Bi or a compound.", "properties": {}}, "warnings": ["The film is perfectly ordered, and none of its elements is let gather at a face. Its contact angle is only formal."], "work_of_adhesion_J_per_m2": 2.51, "work_to_part_J_per_m2": 2.51, "work_to_part_before_sides_relax_J_per_m2": 3.31, "work_to_part_by_PET_MAD_J_per_m2": 1.93, "given_back_as_sides_relax_J_per_m2": {"film": 0.2, "ceramic": 0.6}, "contact_angle_degrees": 62, "metal_surface_energy_J_per_m2": 1.71, "ceramic_surface_energy_mean_of_both_faces_J_per_m2": 2.61, "first_layer_above_highest_ceramic_atom_angstrom": 2.2, "first_layer_to_nearest_ceramic_atom": {"Pt–Al": {"least_angstrom": 2.49, "mean_angstrom": 2.75, "film_atoms": 12, "film_atoms_near_the_least": 8, "near_means_within_angstrom": 0.35}, "Pt–N": {"least_angstrom": 2.18, "mean_angstrom": 3.04, "film_atoms": 12, "film_atoms_near_the_least": 3, "near_means_within_angstrom": 0.35}, "Sn–Al": {"least_angstrom": 3.0, "mean_angstrom": 3.03, "film_atoms": 4, "film_atoms_near_the_least": 4, "near_means_within_angstrom": 0.35}, "Sn–N": {"least_angstrom": 2.16, "mean_angstrom": 2.19, "film_atoms": 4, "film_atoms_near_the_least": 4, "near_means_within_angstrom": 0.35}}, "in_the_top_angstrom_of_a_cell_of_the_bare_face": "2 N and 2 Al", "area_angstrom2": 108.0, "film_principal_strains": [0.034, -0.0622], "angle_as_laid_between_film_shortest_in_plane_bond_and_face_shortest_repeat_degrees": 0.0, "k_mesh": [4, 2, 1], "electron_barrier_with_HSE06_edges_eV": 3.52, "ceramic_HSE06_gap_on_its_mesh_eV": 5.63, "barrier_range_over_the_middle_atoms_eV": 0.48, "barrier_definition": "The bulk's HSE06 conduction edge, lined up on the electrostatic potential at the slab's middle atoms, less the slab's r²SCAN+rVV10 Fermi level. The range is the span of those atoms' line-ups. That span is between single sites of a thin, relaxed slab, and isn't the mean's error. In 173 test designs the innermost atoms alone moved the mean by at most about 0.25 eV.", "bulk_HSE06_and_r2SCAN_edges_seconds_on_16_CPUs": 20, "crystals": ["Pt₃Sn is indexed in Pm-3m, with a = 4.010 Å, as DFT relaxed it. It started from the Crystallography Open Database's entry 1523555, which PET-MAD relaxed first."], "structure_relaxed_by_PET_MAD": {"cell_angstrom": [[3.103, 4.973, 0.0], [-15.515, 9.945, 0.0], [0.0, 0.0, 29.315]], "elements": ["Al", "Al", "Al", "Al", "Al", "Al", "Al", "N", "N", "N", "N", "N", "N", "N", "Al", "Al", "Al", "Al", "Al", "Al", "Al", "N", "N", "N", "N", "N", "N", "N", "Al", "Al", "Al", "Al", "Al", "Al", "Al", "N", "N", "N", "N", "N", "N", "N", "Al", "Al", "Al", "Al", "Al", "Al", "Al", "N", "N", "N", "N", "N", "N", "N", "Al", "Al", "Al", "Al", "Al", "Al", "Al", "N", "N", "N", "N", "N", "N", "N", "Al", "Al", "Al", "Al", "Al", "Al", "Al", "N", "N", "N", "N", "N", "N", "N", "Al", "Al", "Al", "Al", "Al", "Al", "Al", "N", "N", "N", "N", "N", "N", "N", "Al", "Al", "Al", "Al", "Al", "Al", "Al", "N", "N", "N", "N", "N", "N", "N", "Pt", "Pt", "Pt", "Pt", "Pt", "Pt", "Pt", "Pt", "Pt", "Pt", "Pt", "Pt", "Sn", "Sn", "Sn", "Sn", "Pt", "Pt", "Pt", "Pt", "Pt", "Pt", "Pt", "Pt", "Pt", "Pt", "Pt", "Pt", "Sn", "Sn", "Sn", "Sn", "Pt", "Pt", "Pt", "Pt", "Pt", "Pt", "Pt", "Pt", "Pt", "Pt", "Pt", "Pt", "Sn", "Sn", "Sn", "Sn", "Pt", "Pt", "Pt", "Pt", "Pt", "Pt", "Pt", "Pt", "Pt", "Pt", "Pt", "Pt", "Sn", "Sn", "Sn", "Sn"], "positions_angstrom": [[0.0, 0.127, 5.695], [-12.412, 10.072, 5.695], [-6.206, 10.072, 5.695], [-9.308, 10.072, 5.695], [-6.206, 5.099, 5.695], [0.0, 5.099, 5.695], [-3.103, 5.099, 5.695], [-12.412, 11.821, 5.5], [-9.309, 11.821, 5.5], [-6.206, 6.848, 5.5], [-9.309, 6.848, 5.5], [-3.103, 6.848, 5.5], [0.0, 1.876, 5.5], [-0.0, 6.848, 5.5], [-10.86, 12.405, 6.265], [-10.86, 7.432, 6.265], [-4.654, 7.432, 6.265], [-7.757, 7.432, 6.265], [-1.551, 7.432, 6.265], [-13.963, 12.405, 6.265], [-1.551, 2.459, 6.265], [-13.963, 9.331, 6.333], [-10.86, 9.331, 6.333], [-4.654, 9.331, 6.333], [-7.757, 9.331, 6.333], [-4.654, 4.358, 6.333], [1.552, 4.358, 6.333], [-1.551, 4.358, 6.333], [-13.963, 9.961, 8.169], [-10.86, 9.961, 8.169], [-7.757, 4.988, 8.169], [-7.757, 9.961, 8.169], [-4.654, 4.988, 8.169], [1.552, 4.988, 8.169], [-1.551, 4.988, 8.169], [-10.86, 11.846, 8.143], [-7.757, 11.846, 8.143], [-4.654, 6.874, 8.143], [-7.757, 6.874, 8.143], [-1.552, 6.874, 8.143], [-13.963, 11.846, 8.143], [-1.552, 1.901, 8.143], [-12.412, 12.428, 9.022], [-9.309, 12.428, 9.022], [-6.206, 7.455, 9.022], [-9.309, 7.456, 9.022], [-3.103, 7.455, 9.022], [-0.0, 2.483, 9.022], [-3.103, 2.483, 9.022], [-12.412, 14.326, 9.022], [-12.412, 9.353, 9.022], [-6.206, 9.353, 9.022], [-9.309, 9.353, 9.022], [-6.206, 4.38, 9.022], [0.0, 4.38, 9.022], [-3.103, 4.38, 9.022], [-12.414, 14.928, 10.822], [-12.424, 9.95, 10.825], [-6.208, 9.94, 10.832], [-9.33, 9.947, 10.817], [-6.202, 4.975, 10.834], [0.012, 4.981, 10.828], [-3.081, 4.985, 10.82], [-12.418, 11.843, 10.822], [-9.322, 11.843, 10.825], [-6.203, 6.872, 10.829], [-9.319, 6.862, 10.827], [-3.09, 6.882, 10.83], [0.005, 1.905, 10.826], [0.014, 6.876, 10.824], [-10.874, 12.433, 11.716], [-10.873, 7.464, 11.706], [-4.649, 7.475, 11.708], [-7.765, 7.436, 11.719], [-1.531, 7.464, 11.716], [1.555, 2.495, 11.717], [-1.542, 2.501, 11.713], [-13.976, 9.357, 11.715], [-10.877, 9.358, 11.721], [-4.651, 9.367, 11.749], [-7.781, 9.335, 11.686], [-4.627, 4.389, 11.701], [1.561, 4.39, 11.725], [-1.536, 4.398, 11.732], [-13.986, 9.952, 13.509], [-10.914, 9.949, 13.53], [-4.652, 9.932, 13.587], [-7.815, 9.94, 13.447], [-4.598, 4.992, 13.473], [1.567, 4.984, 13.525], [-1.497, 4.99, 13.543], [-10.893, 11.83, 13.522], [-7.788, 11.818, 13.501], [-4.643, 6.879, 13.506], [-7.772, 6.84, 13.537], [-1.505, 6.872, 13.526], [-13.956, 11.833, 13.519], [-1.536, 1.894, 13.51], [-12.429, 12.456, 14.461], [-9.336, 12.409, 14.404], [-6.208, 7.438, 14.417], [-9.346, 7.446, 14.412], [-3.078, 7.442, 14.404], [0.012, 2.466, 14.428], [-3.054, 2.512, 14.447], [-12.415, 14.328, 14.395], [-12.466, 9.324, 14.364], [-6.29, 9.329, 14.335], [-9.362, 9.324, 14.342], [-6.112, 4.363, 14.361], [0.044, 4.357, 14.391], [-3.049, 4.39, 14.383], [-0.989, 7.087, 16.758], [-14.142, 12.129, 16.73], [-8.687, 12.179, 16.834], [-6.391, 7.064, 16.883], [-3.648, 6.999, 16.783], [-16.848, 11.994, 16.681], [-11.364, 11.982, 16.75], [-9.056, 7.018, 16.845], [-2.616, 4.571, 16.556], [-12.331, 14.604, 16.545], [-9.65, 9.666, 16.482], [-4.666, 9.454, 17.175], [-5.304, 4.634, 16.394], [-15.278, 14.59, 16.548], [-12.683, 9.668, 16.504], [-7.088, 9.644, 16.348], [-3.83, 5.302, 19.148], [-13.958, 15.286, 19.115], [-11.657, 10.346, 19.122], [-6.232, 10.422, 19.235], [-6.519, 5.443, 19.288], [-1.149, 5.258, 18.967], [-14.346, 10.268, 19.045], [-8.932, 10.311, 19.074], [-2.285, 7.842, 19.208], [-15.465, 12.769, 19.202], [-10.047, 12.806, 19.219], [-7.703, 7.926, 19.2], [-4.994, 7.809, 19.23], [-2.666, 2.855, 19.035], [-12.746, 12.864, 19.031], [-10.413, 7.951, 19.103], [-3.661, 8.751, 21.5], [-16.848, 13.724, 21.5], [-11.418, 13.724, 21.5], [-9.091, 8.751, 21.5], [-4.049, 3.779, 21.5], [-14.133, 13.724, 21.5], [-11.806, 8.751, 21.5], [-6.376, 8.751, 21.5], [-5.212, 6.265, 21.5], [-15.297, 16.21, 21.5], [-12.97, 11.238, 21.5], [-7.54, 11.238, 21.5], [-2.497, 6.265, 21.5], [-15.685, 11.238, 21.5], [-10.254, 11.238, 21.5], [-7.927, 6.265, 21.5], [-1.075, 7.094, 23.815], [-14.262, 12.066, 23.815], [-8.832, 12.066, 23.815], [-6.505, 7.094, 23.815], [-3.79, 7.094, 23.815], [-16.978, 12.066, 23.815], [-11.548, 12.066, 23.815], [-9.22, 7.094, 23.815], [-2.626, 4.608, 23.815], [-12.711, 14.553, 23.815], [-10.384, 9.58, 23.815], [-4.954, 9.58, 23.815], [-5.342, 4.608, 23.815], [-15.426, 14.553, 23.815], [-13.099, 9.58, 23.815], [-7.669, 9.58, 23.815]]}, "structure_relaxed_by_DFT": {"cell_angstrom": [[3.103, 4.973, 0.0], [-15.515, 9.945, 0.0], [0.0, 0.0, 29.315]], "elements": ["Al", "Al", "Al", "Al", "Al", "Al", "Al", "N", "N", "N", "N", "N", "N", "N", "Al", "Al", "Al", "Al", "Al", "Al", "Al", "N", "N", "N", "N", "N", "N", "N", "Al", "Al", "Al", "Al", "Al", "Al", "Al", "N", "N", "N", "N", "N", "N", "N", "Al", "Al", "Al", "Al", "Al", "Al", "Al", "N", "N", "N", "N", "N", "N", "N", "Al", "Al", "Al", "Al", "Al", "Al", "Al", "N", "N", "N", "N", "N", "N", "N", "Al", "Al", "Al", "Al", "Al", "Al", "Al", "N", "N", "N", "N", "N", "N", "N", "Al", "Al", "Al", "Al", "Al", "Al", "Al", "N", "N", "N", "N", "N", "N", "N", "Al", "Al", "Al", "Al", "Al", "Al", "Al", "N", "N", "N", "N", "N", "N", "N", "Pt", "Pt", "Pt", "Pt", "Pt", "Pt", "Pt", "Pt", "Pt", "Pt", "Pt", "Pt", "Sn", "Sn", "Sn", "Sn", "Pt", "Pt", "Pt", "Pt", "Pt", "Pt", "Pt", "Pt", "Pt", "Pt", "Pt", "Pt", "Sn", "Sn", "Sn", "Sn", "Pt", "Pt", "Pt", "Pt", "Pt", "Pt", "Pt", "Pt", "Pt", "Pt", "Pt", "Pt", "Sn", "Sn", "Sn", "Sn", "Pt", "Pt", "Pt", "Pt", "Pt", "Pt", "Pt", "Pt", "Pt", "Pt", "Pt", "Pt", "Sn", "Sn", "Sn", "Sn"], "positions_angstrom": [[0.0, 0.127, 5.695], [-12.412, 10.072, 5.695], [-6.206, 10.072, 5.695], [-9.308, 10.072, 5.695], [-6.206, 5.099, 5.695], [0.0, 5.099, 5.695], [-3.103, 5.099, 5.695], [-12.412, 11.821, 5.5], [-9.309, 11.821, 5.5], [-6.206, 6.848, 5.5], [-9.309, 6.848, 5.5], [-3.103, 6.848, 5.5], [0.0, 1.876, 5.5], [0.0, 6.848, 5.5], [-10.86, 12.405, 6.265], [-10.86, 7.432, 6.265], [-4.654, 7.432, 6.265], [-7.757, 7.432, 6.265], [-1.551, 7.432, 6.265], [-13.963, 12.405, 6.265], [-1.551, 2.459, 6.265], [-13.963, 9.331, 6.333], [-10.86, 9.331, 6.333], [-4.654, 9.331, 6.333], [-7.757, 9.331, 6.333], [-4.654, 4.358, 6.333], [1.552, 4.358, 6.333], [-1.551, 4.358, 6.333], [-13.963, 9.961, 8.169], [-10.86, 9.961, 8.169], [-7.757, 4.988, 8.169], [-7.757, 9.961, 8.169], [-4.654, 4.988, 8.169], [1.552, 4.988, 8.169], [-1.551, 4.988, 8.169], [-10.86, 11.846, 8.143], [-7.757, 11.846, 8.143], [-4.654, 6.874, 8.143], [-7.757, 6.874, 8.143], [-1.552, 6.874, 8.143], [-13.963, 11.846, 8.143], [-1.552, 1.901, 8.143], [-12.412, 12.428, 9.022], [-9.309, 12.428, 9.022], [-6.206, 7.455, 9.022], [-9.309, 7.456, 9.022], [-3.103, 7.455, 9.022], [0.0, 2.483, 9.022], [-3.103, 2.483, 9.022], [-12.412, 14.326, 9.022], [-12.412, 9.353, 9.022], [-6.206, 9.353, 9.022], [-9.309, 9.353, 9.022], [-6.206, 4.38, 9.022], [0.0, 4.38, 9.022], [-3.103, 4.38, 9.022], [-12.419, 14.932, 10.813], [-12.427, 9.953, 10.819], [-6.212, 9.944, 10.834], [-9.332, 9.951, 10.814], [-6.207, 4.98, 10.834], [0.007, 4.984, 10.822], [-3.086, 4.99, 10.816], [-12.423, 11.845, 10.822], [-9.324, 11.847, 10.826], [-6.209, 6.879, 10.834], [-9.32, 6.867, 10.83], [-3.097, 6.888, 10.832], [-0.001, 1.909, 10.826], [0.007, 6.879, 10.824], [-10.88, 12.438, 11.713], [-10.875, 7.471, 11.705], [-4.653, 7.483, 11.712], [-7.771, 7.443, 11.729], [-1.536, 7.47, 11.721], [1.55, 2.498, 11.716], [-1.549, 2.506, 11.713], [-13.983, 9.36, 11.699], [-10.88, 9.364, 11.71], [-4.656, 9.378, 11.755], [-7.785, 9.342, 11.69], [-4.633, 4.394, 11.695], [1.558, 4.391, 11.708], [-1.541, 4.403, 11.717], [-14.002, 9.961, 13.488], [-10.92, 9.965, 13.517], [-4.66, 9.952, 13.597], [-7.827, 9.954, 13.453], [-4.598, 4.999, 13.468], [1.562, 4.988, 13.503], [-1.506, 5.0, 13.526], [-10.899, 11.842, 13.509], [-7.788, 11.832, 13.492], [-4.652, 6.889, 13.502], [-7.778, 6.861, 13.55], [-1.517, 6.882, 13.523], [-13.963, 11.838, 13.508], [-1.55, 1.894, 13.495], [-12.437, 12.47, 14.46], [-9.341, 12.424, 14.379], [-6.205, 7.464, 14.411], [-9.36, 7.472, 14.417], [-3.089, 7.45, 14.4], [-0.002, 2.462, 14.416], [-3.058, 2.525, 14.454], [-12.424, 14.335, 14.372], [-12.478, 9.332, 14.319], [-6.304, 9.35, 14.349], [-9.381, 9.343, 14.343], [-6.116, 4.372, 14.354], [0.038, 4.351, 14.342], [-3.047, 4.395, 14.358], [-0.958, 7.05, 16.771], [-14.135, 12.126, 16.723], [-8.709, 12.161, 16.797], [-6.374, 7.059, 16.867], [-3.639, 7.034, 16.798], [-16.845, 12.029, 16.689], [-11.397, 11.985, 16.75], [-9.075, 7.03, 16.85], [-2.649, 4.607, 16.541], [-12.366, 14.624, 16.533], [-9.751, 9.663, 16.515], [-4.702, 9.485, 17.082], [-5.306, 4.615, 16.406], [-15.302, 14.581, 16.474], [-12.713, 9.671, 16.44], [-7.172, 9.659, 16.381], [-3.853, 5.286, 19.099], [-13.976, 15.27, 19.078], [-11.65, 10.312, 19.092], [-6.22, 10.378, 19.204], [-6.526, 5.395, 19.246], [-1.162, 5.245, 19.01], [-14.351, 10.256, 19.053], [-8.923, 10.29, 19.082], [-2.272, 7.808, 19.181], [-15.451, 12.759, 19.169], [-10.032, 12.792, 19.173], [-7.697, 7.889, 19.161], [-4.986, 7.818, 19.199], [-2.654, 2.872, 19.012], [-12.736, 12.865, 19.001], [-10.416, 7.925, 19.084], [-3.62, 8.687, 21.475], [-16.808, 13.66, 21.475], [-11.378, 13.66, 21.475], [-9.05, 8.687, 21.475], [-4.008, 3.715, 21.475], [-14.092, 13.66, 21.475], [-11.765, 8.687, 21.475], [-6.335, 8.687, 21.475], [-5.172, 6.201, 21.475], [-15.256, 16.146, 21.475], [-12.929, 11.174, 21.475], [-7.499, 11.174, 21.475], [-2.456, 6.201, 21.475], [-15.644, 11.174, 21.475], [-10.214, 11.174, 21.475], [-7.887, 6.201, 21.475], [-1.034, 7.03, 23.79], [-14.222, 12.002, 23.79], [-8.792, 12.002, 23.79], [-6.464, 7.03, 23.79], [-3.749, 7.03, 23.79], [-16.937, 12.002, 23.79], [-11.507, 12.002, 23.79], [-9.18, 7.03, 23.79], [-2.586, 4.544, 23.79], [-12.67, 14.489, 23.79], [-10.343, 9.516, 23.79], [-4.913, 9.516, 23.79], [-5.301, 4.544, 23.79], [-15.385, 14.489, 23.79], [-13.058, 9.516, 23.79], [-7.628, 9.516, 23.79]]}, "run_times": ["search of a film's placings with PET-MAD (176 atoms): 168 s on 16 vCPUs (AMD EPYC).", "r²SCAN+rVV10 relaxation of a slab, 5 runs (64 to 176 atoms): 118 to 868 s each on 16 vCPUs (AMD EPYC, Intel Xeon).", "r²SCAN+rVV10 levels of a slab (176 atoms): 165 s on 16 vCPUs (Intel Xeon)."]}